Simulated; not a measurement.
{"formula": "BaCaTe4", "space_group": "P4/nbm", "property": "point defect", "of": {"defect": "interstitial H"}, "method": {"name": "HSE06 supercell at one k-point, with the atoms held where r²SCAN+rVV10 left them after a search in PBEsol, and corrected for its size", "program": "VASP 6.6.1, with our DFT code for the band gap and the permittivities, and pydefect 0.10.1 for the correction", "known_error": "This sort of defect wasn't checked systematically, but donors' levels deeper than 0.1 eV were 0.3 eV from measured ones on average, and anion vacancies' 0.5 eV."}, "notes": ["Charges from +1 to −1 were calculated, in a supercell of 48 atoms whose images lie 13.0 Å apart. There, at one mean-value k-point, away from Γ, VASP relaxed ten defect structures with PBEsol, and then, with r²SCAN+rVV10, the best at each charge that the defect held. A relaxation stops, often at its first step in the second functional, once it is predicted to gain under 4 meV more in the first or 8 meV in the second, and that gain is counted. One that runs out of steps may have up to 50 meV left. The size correction (after Kumagai and Oba) uses a static permittivity of 10.6 to 14.0 by axis.", "Only its likeliest places were calculated, so a lower one may have been missed. Only the nearest neighbours are listed, so longer bonds may be left out."], "caution": "The crystal's structure or ground state is in some doubt; see the notes after the results.", "structure": {"origin_choice": 2, "cell": {"a": 7.005, "c": 8.461}, "sites": [["Ba", "2a", 0.25, 0.25, 0], ["Ca", "2b", 0.25, 0.25, 0.5], ["Te", "8m", 0.1091, 0.8909, 0.2734]], "relaxed_in": "r²SCAN+rVV10", "starting_structure": "a calculated one from the Alexandria database"}, "values": {"host_band_gap_eV": 0.85, "stable_charges": [1, -1], "transition_levels": [{"charges": "+1/-1", "above_valence_band_eV": 0.19, "below_conduction_band_eV": 0.66}]}, "ground_state": {"method": "r²SCAN+rVV10", "program": "our DFT code", "energy_above_hull_meV_per_atom": 34, "magnetic_order": "none"}, "notes_on_the_results": {"notes": ["VASP then ran HSE06 on four of the defect's structures and on the perfect cell, with the atoms held. Those are the states that were stable in r²SCAN or might become so, and the hybrid hasn't tested any other charge. The valence-band top is the perfect cell's highest level, moved by r²SCAN's step from its k-point to the true top, and the gap of 0.9 eV is HSE06's by our DFT code. These values leave out spin–orbit coupling, which narrows the ground state's gap by 0.05 eV.", "As the Fermi level rises through the gap, the defect's charge goes from +1 to −1. (+1/−1) lies 0.19 eV above the valence-band top and 0.66 eV below the conduction-band bottom. It takes more than one electron at once (negative U), and there the charge 0 lies 0.14 eV higher.", "Counting from the valence-band top, the study from r²SCAN+rVV10's energies, in the same gap, has (+1/−1) at 0.13 eV.", "At a charge of +1, it has 1 Te at 1.70 Å. At a charge of −1, it has 1 Te at 1.75 Å.", "The remaining notes are on the crystal's structure and ground state.", "In r²SCAN+rVV10, a gap as narrow as this crystal's is often half the real one, or less."]}, "run_times": {"this_property": ["Our DFT code, r²SCAN single point, 2 runs (12 atoms): 8 s (36 k-points) and 15 s (96 k-points) on 4 vCPUs.", "Our DFT code, r²SCAN single point with band energies, 3 runs (12 atoms): from 11 s (54 k-points, bands at 4 k-points) to 2.0 min (64 k-points, bands at 39 k-points) on 4 vCPUs, summing to 2.4 min.", "Our DFT code, HSE06 single point with band energies (12 atoms, 32 k-points, bands at 1 k-point): 91 s on 16 vCPUs (Intel Xeon 6975P-C).", "Our DFT code, r²SCAN DFPT Γ-point phonons, permittivity and Born charges with their ground state (12 atoms, 64 k-points, further k-points of its own for the field's response): 81 s on 16 vCPUs (AMD EPYC).", "pydefect, finite-size charge corrections, 18 runs: 2 to 3 s each on 4 vCPUs (AMD EPYC), summing to 51 s.", "Its runs, timed or not, include those on the perfect crystal, and the semilocal search for the defect's structures."]}}